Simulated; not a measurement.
{"formula": "RhBi3", "space_group": "Cmcm", "property": "one free layer's structure and bands, and the energy to peel it off the crystal", "method": {"name": "r²SCAN+rVV10", "program": "dft", "known_error": "In our tests its exfoliation energies lay within the wide scatter of measurements for three crystals and 35% under the one measurement for a fourth, and of gapless layers only graphene has been compared, whose work function it put 0.3 eV too low."}, "notes": ["Energies are for each Å² that the layer has in the crystal.", "The layer's values leave out spin–orbit coupling.", "The layer was relaxed with about 14 Å of vacuum between its images, keeping its symmetry, and wasn't tested for distortions or unstable vibrations. Its cell is converged to about 0.3% by its stress, with any steps made between relaxations in fixed cells.", "The space group and the ground state are the bulk crystal's, as are the sizes of the errors in the later notes, though their warnings about the method hold for the layer too."], "caution": "Some of these results are doubtful; see the notes after them.", "structure": {"free_layer": {"layer_group_in_its_standard_setting": "pmmn", "cell": {"a": 3.549, "b": 8.6, "gamma": 90.0}, "columns": ["element", "x", "y", "height_Å"], "atoms": [["Rh", 0.75, 0.25, -0.242], ["Rh", 0.25, 0.75, 0.242], ["Bi", 0.25, 0.25, -2.382], ["Bi", 0.75, 0.556, -1.331], ["Bi", 0.75, 0.9439, -1.331], ["Bi", 0.25, 0.056, 1.331], ["Bi", 0.25, 0.444, 1.331], ["Bi", 0.75, 0.75, 2.382]], "relaxed_in": "r²SCAN+rVV10"}, "bulk_crystal": {"cell": {"a": 3.768, "b": 12.816, "c": 8.569}, "sites": [["Rh", "4c", 0, 0.2357, 0.25], ["Bi", "4c", 0, 0.5763, 0.25], ["Bi", "8f", 0, 0.1489, 0.5582]], "relaxed_in": "r²SCAN+rVV10", "starting_structure": "a calculated one from the Alexandria database"}}, "values": {"exfoliation_energy_meV_per_Å2": 39.8, "exfoliation_energy_meV_per_atom": 161, "layer_band_gap_eV": 0.0, "layer_states_at_fermi_level_per_eV_per_atom": 0.54, "layer_work_function_eV": 3.99, "layer_magnetic_order": "none", "layer_thickness_between_outermost_nuclei_Å": 4.76, "layer_strain_when_freed_percent": {"least": -5.8, "greatest": 0.4}, "layer_spacing_in_the_crystal_Å": 6.41, "shortest_contact_between_layers_Å": 3.82}, "ground_state": {"method": "r²SCAN+rVV10", "program": "dft", "energy_above_hull_meV_per_atom": 92, "magnetic_order": "none"}, "notes_on_the_results": {"notes": ["The shortest contact between the crystal's layers is Bi–Bi, which may be partly a chemical bond, unlike those in the van der Waals crystals of our tests.", "The remaining notes are on the crystal's structure and ground state.", "Another structure of this formula, one built by analogy with a form of RhSb₃, in space group Im-3, lies 91 meV per atom below the crystal."]}, "run_times": {"this_property": ["r²SCAN+rVV10 single point, 30 runs (8 atoms): from 21 s (105 k-points, spin-polarised, cell with vacuum) to 4.4 min (1,155 k-points) on 16 vCPUs (Intel Xeon), summing to 30 min.", "r²SCAN+rVV10 single point, 2 runs (8 atoms, cell with vacuum): 28 s (105 k-points) and 45 s (112 k-points) on 4 vCPUs (Intel Xeon).", "r²SCAN+rVV10 relaxation in a fixed cell, 10 runs (8 atoms, 105 k-points, cell with vacuum): from 14 s (5 steps) to 59 s (6 steps) on 16 vCPUs (Intel Xeon), summing to 3.7 min.", "r²SCAN+rVV10 single point with band energies (8 atoms, 112 k-points, bands at 114 k-points, cell with vacuum): 21 s on 16 vCPUs (Intel Xeon).", "Together these used 9.3 vCPU-hours."]}}